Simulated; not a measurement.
{"formula": "BaSeS3", "space_group": "Pnma", "property": "Bader charges", "method": {"name": "r²SCAN+rVV10, with Bader's analysis of the density", "program": "our DFT code", "known_error": "In our tests on over 100 crystals, our DFT code's and VASP's mean charges of an element differed by 0.01 e in the median, and by about 0.3 e at most, in perchlorates, where our DFT code's match a calculation with all the electrons."}, "notes": ["A Bader charge is not an oxidation state: in a salt it's usually smaller, and in an alloy it also counts how the atoms share the space.", "Our own script averages the atoms' charges, and gives any maximum of the density on a bond between two like atoms of a non-metal or metalloid to those atoms.", "The remaining notes are on the crystal's structure and ground state.", "The gap in r²SCAN+rVV10 is typically 20 to 30% too narrow, by our tests."], "structure": {"cell": {"a": 7.197, "b": 6.701, "c": 10.93}, "sites": [["Ba", "4c", 0.2473, 0.25, 0.0846], ["Se", "4c", 0.0056, 0.25, 0.7453], ["S", "4c", 0.142, 0.25, 0.5646], ["S", "8d", 0.1323, 0.5084, 0.8382]], "relaxed_in": "r²SCAN+rVV10", "starting_structure": "a calculated one from the Alexandria database"}, "values": {"mean_charges_e": {"Ba": 1.54, "Se": 0.62, "S": -0.72}, "mean_basin_volumes_Å3": {"Ba": 27.0, "Se": 18.3, "S": 28.8}}, "ground_state": {"method": "r²SCAN+rVV10", "program": "our DFT code", "energy_above_hull_meV_per_atom": 35, "magnetic_order": "none"}, "run_times": {"this_property": ["Our DFT code, r²SCAN+rVV10 single point with Bader charges (20 atoms, 72 k-points): 16 s on 16 vCPUs (AMD EPYC)."]}}